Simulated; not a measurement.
{"formula": "Ag2Te", "space_group": "P42_12", "property": "orbital make-up of the electronic states", "method": {"name": "r²SCAN+rVV10, with Löwdin's projections of the states", "program": "our DFT code", "known_error": "In our tests on 61 crystals, our DFT code and VASP agreed within 0.05 eV on a centre and 1 point on a share nine times in ten, but another choice of orbitals often changes a share by 10 to 60% of itself, and typically moves a centre by 0.1 eV, or by 0.3 for an early metal's d and 0.7 for a metal's p."}, "notes": ["Our DFT code projects the states on free atoms' orbitals, made orthogonal by Löwdin's method, and our own script averages over energy, so counts and shares are approximate.", "A shell's centre is the mean energy of the middle 80% of its filled states, over all its element's atoms, and its marks are the means around their 10% and 90% points. Its count includes its share of the bonds, so a formally empty shell has one too.", "Energies are from the Fermi level, and states are counted down to −12 eV, or −17 for Te 5s and Te 5p. A shell may have gaps between its marks, so its centre is a mean and needn't be a level. Weight in a distant band can pull a mark far out, and the centre too.", "Densities of states are of both spins, and are converged to about 5%, except beside narrow peaks and in dips. Those at the Fermi level are averaged over about 0.1 eV, so beside a steep edge they take in its tail.", "These states are calculated without spin–orbit coupling, which would split Te 5p.", "The remaining notes are on the crystal's structure and ground state.", "r²SCAN+rVV10 puts Cu's and Ag's filled d levels too high, so such a compound's gap is typically 0.6 to 1.1 eV too narrow, and can close."], "caution": "Some of these results are doubtful; see the notes after them.", "values": {"filled_shells": {"Ag 4d": {"electrons_per_atom": 9.9, "centre_eV": -4.47, "lower_mark_eV": -5.6, "upper_mark_eV": -3.2}, "Te 5s": {"electrons_per_atom": 1.9, "centre_eV": -11.34, "lower_mark_eV": -11.9, "upper_mark_eV": -6.5}, "Te 5p": {"electrons_per_atom": 4.6, "centre_eV": -2.74, "lower_mark_eV": -5.6, "upper_mark_eV": -0.9}}, "states_at_the_fermi_level_per_eV_per_atom": 0.015, "mean_states_per_eV_per_atom_in_ranges_from_the_fermi_level": {"−1.5 to 0 eV": 0.45, "−0.3 to 0 eV": 0.029, "0 to 0.3 eV": 0.01, "0 to 1.5 eV": 0.1}, "shares_at_the_fermi_level_percent": {"Te 5p": 41, "Ag 4d": 16, "the rest": 43}, "states_at_the_fermi_level_per_eV_per_atom_of_its_element": {"Ag 4d": 0.004, "Te 5s": 0.0, "Te 5p": 0.018}}, "structure": {"cell": {"a": 5.644, "c": 4.764}, "sites": [["Ag", "4e", 0.1841, 0.1841, 0], ["Te", "2c", 0, 0.5, 0.3732]], "relaxed_in": "r²SCAN+rVV10", "starting_structure": "a guess, made by putting other elements into another crystal's structure, and relaxing or resizing it with learned potentials"}, "ground_state": {"method": "r²SCAN+rVV10", "program": "our DFT code", "energy_above_hull_meV_per_atom": 46, "magnetic_order": "none"}, "notes_on_the_results": {"notes": ["Within 1.5 eV of the Fermi level the density of states, per eV and atom and averaged over about 0.1 eV, is highest (1.15) at −1.15 eV. It stays above half of that from −1.33 to −0.78 eV. Within 1.5 eV of the Fermi level it is lowest (0.007) at +0.05 eV.", "The rest of the states lies in shells that aren't named, such as most elements' outer s, or in no orbital, as between the atoms. At the Fermi level it is so large that the named shells are a poor description. Most metals' empty p shells aren't projected on, so their neighbours' counts and shares take in part of that weight.", "The remaining notes are on the crystal's structure and ground state.", "The crystal's relaxation began in space group P2_1 with 6 atoms in the primitive cell, and ended within 0.03 Å of the higher symmetry of space group P42_12.", "The crystal lies 46 meV per atom above another structure of this formula, a measured one (COD 2001429) in space group P2_1/c."]}, "run_times": {"this_property": ["Our DFT code, r²SCAN+rVV10 single point with density of states (6 atoms, 392 k-points, 2,016-point k-mesh for the density of states): 42 s on 16 vCPUs (AMD EPYC)."]}}